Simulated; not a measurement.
{"formula": "Ca2CrNbO6", "space_group": "Fm-3m", "property": "magnetocrystalline anisotropy and orbital moments", "method": {"name": "r²SCAN with spin–orbit coupling, in the projected form, by second variation", "program": "dft", "known_error": "On insulators with first-row d³ or high-spin d⁵ ions in our tests, it missed the measured anisotropy by up to 0.35 meV per magnetic atom. On eight of those in the DFT code, second variation missed by up to 0.13 meV, which was half of that crystal's measured value, and gave the wrong sign for one with a tiny anisotropy. r²SCAN has no unique form for spins that can tilt. On 60 random magnets with small cells, in the DFT code but with older PAW data and coarser k-meshes, the spin–orbit part in its multicollinear form, which we trust less, differed from the projected form's by a median of 21%, and had the other sign for 6. In the projected form, second variation came within 10% of self-consistent runs for 56 of the 58 of those that had both."}, "notes": ["These values belong to the calculated collinear order, which may well not be the real one, and another order would have others.", "Spin–orbit coupling is added to the collinear state by second variation. In r²SCAN the spin moments within atomic spheres are Cr ±2.26 μB. This calculation leaves out the U, so its moments and gap differ from the ground state's. Without spin–orbit coupling, and on a rough k-mesh, the gap is about 1.5 eV.", "The anisotropy is for 0 K, and includes the dipolar energy. We haven't tested the orbital moments against measurements.", "The remaining notes are on the crystal's structure and ground state.", "In our tests on oxides, the gap in r²SCAN with a U missed measured ones by 0.5 eV on average, and was about as often too wide as too narrow.", "r²SCAN+U can choose the wrong magnetic order, or give one to a crystal that really has none."], "caution": "Some of these results are doubtful; see the notes after them.", "structure": {"cell": {"a": 7.784}, "sites": [["Ca", "8c", 0.25, 0.25, 0.25], ["Cr", "4a", 0, 0, 0], ["Nb", "4b", 0.5, 0.5, 0.5], ["O", "24e", 0.2486, 0, 0]], "relaxed_in": "r²SCAN+U (U = 1 eV on Cr)", "starting_structure": "a calculated one from the Alexandria database"}, "values": {"anisotropy_constant_MJ_per_m3": -0.017, "anisotropy_energy_meV_per_magnetic_atom": -0.012, "easy_plane_at_right_angles_to": "c", "direction_is_clear_of_the_known_error": false, "orbital_moments_μB": {"spins along c": {"Cr": -0.024, "Nb": -0.002}, "spins along a": {"Cr": -0.024, "Nb": 0.0}}}, "ground_state": {"method": "r²SCAN+U", "program": "dft", "energy_above_hull_meV_per_atom": 82, "magnetic_order": "antiferromagnetic"}, "notes_on_the_results": {"notes": ["In the calculated order, spins are opposed in 2/3 of the Cr–Cr pairs at 5.50 Å and in none at 7.78 Å. The real crystal's pattern can be another.", "The spins come out lying in the plane at right angles to c. Along c they cost 0.0122 meV per magnetic atom more, so K = −0.0165 MJ/m³, to within about 0.0001 from the k-points and their smearing. K is less than semilocal functionals usually miss by in an insulator, so which direction is easier isn't settled. The order has less symmetry than the crystal, and this is for the domain whose spins are reversed by the shortest step along [011] and kept by that along [110].", "In meV per magnetic atom, the energy along a less that along c is made of +0.0018 from spin–orbit coupling in second variation and −0.0139 from the dipolar fields between the atoms (without a sample's shape). Half the change in each element's spin–orbit energy is Ca +0.0000, Cr +0.0044, Nb −0.0020, O −0.0004. That splits what two elements cause together equally between them, and would add up to the first part if second order were exact.", "Orbital moments are means over a site's atoms, projected on orthogonalised (Löwdin) atomic orbitals, in second variation, and positive where parallel to the atom's spin.", "The dipolar part is summed over the spin density of the run without spin–orbit coupling. It leaves out each atom's field on itself, taking an atom to be all the points that lie nearest to it. With touching spheres as the atoms, it would be −0.0141 meV per magnetic atom, in place of −0.0139.", "In its projected form, r²SCAN sees the spin density only along the direction that is being tested, so a tilt of the spins away from that direction has no exchange field.", "The finest k-mesh has 256 points, with a smearing of 0.05 eV. The directions are compared by their free energies at that smearing. The PAW data and the cutoff, of 594 eV, are the defaults of the DFT code.", "The remaining notes are on the crystal's structure and ground state.", "The crystal lies 82 meV per atom above another structure of this formula, one from our own calculations in space group P2_1/c."]}, "run_times": {"this_property": ["r²SCAN single point (20 atoms, 32 k-points, spin-polarised): 10 s on 4 vCPUs (Intel Xeon).", "NumPy and SciPy, dipolar sum over the spin density: 9 s on 4 vCPUs (Intel Xeon).", "r²SCAN single point with force-theorem magnetic anisotropy, continued from the converged state, 2 runs (20 atoms, 32 k-points, spin-polarised): 34 s and 92 s (256-point k-mesh for the non-self-consistent bands) on 4 vCPUs (Intel Xeon).", "Together these used 9.7 vCPU-minutes."]}}